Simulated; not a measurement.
{"formula": "Ni5Cu", "space_group": "P4/mmm", "property": "optical response and colour of a metal", "method": {"name": "r²SCAN", "program": "dft", "known_error": "In our tests on 21 metals, its reflectance near 633 nm missed the measured one by 4 percentage points in the median, but by 19 to 28 in copper, TiN and AuAl₂, and in an earlier test by 38 in VN."}, "notes": ["The spectrum is that of independent particles, without local fields or spin–orbit coupling. The free electrons' damping isn't calculated, but taken as 0.1 eV. The transitions between bands are smeared by 0.1 eV, and their lifetimes, which would smooth peaks and dips, are left out.", "A reflectance is a flat surface's at normal incidence, and the colour is that of its mirror reflection in daylight. They and ε are means over polarisations. The film is free-standing and has that mean ε, and the sunlight is AM1.5G. The sphere is far smaller than the wavelength, and a value for a range is a mean over photon energy.", "These are the figures of the magnetic order that is given, and can change much with that order. The plasma energy and colour can be far off if the moments are false.", "The lowest plasmon is taken as the first energy at which ε₁ rises through zero with an ε₂ under 2, or under 5 if that zero is sharp. The strongest peak of energy loss can lie far higher.", "The remaining notes are on the crystal's structure and ground state.", "r²SCAN can give a metal moments that are too large, or that the real one lacks, and can choose the wrong order."], "caution": "The crystal's structure or ground state is in some doubt; see the notes after the results.", "values": {"unscreened_plasma_energy_of_free_electrons_eV": 6.68, "least_unscreened_plasma_energy_over_polarisations_eV": 6.48, "polarisation_of_plasmon_and_onset": "none, as they are those of the mean ε", "lowest_plasmon_eV": 5.02, "interband_onset_eV": null, "reflectance_percent": {"450 nm": 66, "550 nm": 67, "633 nm": 69, "650 nm": 70}, "permittivity_at_633_nm": {"ε1": -14, "ε2": 20}, "interband_ε2": {"0.5 eV": 67, "0.75 eV": 39, "1 eV": 31, "1.25 eV": 31, "1.5 eV": 27, "2 eV": 19, "3 eV": 10, "5 eV": 3.6}, "plasmonic_quality_−ε1/ε2_at_633_nm": 0.69, "colour_CIELAB": {"L*": 86, "a*": 0, "b*": 1, "C*": 1}, "sunlight_absorbed_by_an_opaque_piece_percent": 27, "daylight_through_a_10_nm_film_percent": 21, "width_of_hyperbolic_range_eV": 0.0, "absorption_of_a_small_sphere_in_water_um2_per_um3": {"400 to 700 nm": 15, "700 to 1350 nm": 3.5}, "mean_interband_ε2_from_800_to_2500_nm": 36}, "structure": {"cell": {"a": 2.47, "c": 10.478}, "sites": [["Ni", "1a", 0, 0, 0], ["Ni", "2g", 0, 0, 0.3281], ["Ni", "2h", 0.5, 0.5, 0.1656], ["Cu", "1d", 0.5, 0.5, 0.5]], "relaxed_in": "r²SCAN", "starting_structure": "a calculated one from the Alexandria database"}, "ground_state": {"method": "r²SCAN", "program": "dft", "energy_above_hull_meV_per_atom": 24, "magnetic_order": "ferromagnetic", "kind_of_order_is_decided_in_this_method": false}, "notes_on_the_results": {"notes": ["The free electrons' plasma energy is 6.68 eV (6.8 across c and 6.5 along c). With the transitions between bands, the lowest plasmon lies at 5.02 eV, where the mean ε₁ rises through zero and ε₂, with the free electrons' part, is 3.7. With such a loss a zero counts only if its width is under a fifth of its energy, and this one's width is 0.88 eV. By axis, the lowest plasmons are: 5.01 eV across c and 5.03 eV along c.", "Up to 8 eV, the mean ε₂ of the transitions between bands has a local peak of 7.8 at 6.0 eV. It is already over 1 at 0.3 eV, the lowest energy that is looked at, so no onset is given. A clear window, in which it stays under 1 just above the plasmon, is looked for only where the plasmon lies under 5 eV.", "Between 0.5 and 5 eV, a small sphere of it in water absorbs with its most prominent peak at 4.64 eV, where its cross-section for each volume is 111 μm² per μm³ and ε is −2.3 + 4.0i. The sphere's plasmon needs ε₁ near −3.5 and a small ε₂.", "From 5.32 eV to 5.43 eV, ε₁ is negative for one polarisation and positive for another. But to count as hyperbolic it has to be larger in size than ε₂ in both, and no such range is 0.05 eV wide. Within that stretch it comes nearest at 5.38 eV, where ε is −0.10 + 5.4i across c and 0.10 + 5.5i along c.", "The remaining notes are on the crystal's structure and ground state.", "The magnetic order is undecided, since the lowest states are too close to rank with confidence."]}, "run_times": {"this_property": ["r²SCAN single point with independent-particle optics (6 atoms, 1,568 k-points, 47 empty bands, spin-polarised): 36 min on 4 vCPUs (AMD EPYC)."]}}